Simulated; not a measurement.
{"formula": "Ba3PbBr8", "space_group": "I4/mmm", "property": "refractive index and optical absorption", "method": {"name": "r²SCAN with spin–orbit coupling, by independent particles, with the shift that would give HSE06's gap without the coupling, and without excitons, local fields or phonons", "program": "dft", "known_error": "In our tests it missed 15 measured gaps of compounds of Tl, Pb or Bi by 0.4 eV on average, mostly too low, and eight refractive indices were 4% too high."}, "notes": ["Each transition is smeared by 0.1 eV, which limits how well an onset is placed.", "In our tests on five halides of Tl or Pb, HSE06's gap with the coupling was 0.4 to 1.0 eV narrower than the measured one.", "The remaining notes are on the crystal's structure and ground state.", "Without spin–orbit coupling, the gap in r²SCAN+rVV10 of a halide of Tl or Pb is typically about 10% too narrow.", "With spin–orbit coupling a gap in r²SCAN+rVV10 is usually too narrow, so it needn't be nearer the real one than the gap without."], "values": {"refractive_index_at_long_wavelengths": 1.92, "electronic_permittivity": 3.7, "refractive_index_at_589_nm": 1.99, "birefringence_at_long_wavelengths": 0.0, "birefringence_at_589_nm": 0.001, "abbe_number": 19, "onset_of_direct_absorption_at_1_per_μm_eV": 3.87, "onset_above_band_gap_eV": 0.01, "onset_of_direct_absorption_at_10_per_μm_eV": 4.0, "direct_absorption_at_589_nm_per_μm": 0, "efficiency_of_an_ideal_solar_cell_0.5_μm_thick_by_direct_absorption_percent": 0.1}, "structure": {"cell": {"a": 7.578, "c": 15.139}, "sites": [["Ba", "2a", 0, 0, 0], ["Ba", "4d", 0, 0.5, 0.25], ["Pb", "2b", 0, 0, 0.5], ["Br", "16m", 0.2442, 0.2442, 0.3776]], "relaxed_in": "r²SCAN+rVV10", "starting_structure": "a calculated one, made by putting other elements into a structure from the Materials Project or the Crystallography Open Database and relaxing it with the learned potential PET-OMat"}, "ground_state": {"method": "r²SCAN+rVV10", "program": "dft", "energy_above_hull_meV_per_atom": 35, "magnetic_order": "none"}, "notes_on_the_results": {"notes": ["Every transition is moved up by 0.59 eV, which without the coupling would make the least direct gap 4.68 eV, as in HSE06. The coupling narrows r²SCAN's least direct gap by 0.81 eV, to 3.28 eV, which the shift makes 3.87 eV. It narrows r²SCAN's band gap by 0.79 eV, and the same change turns the 4.65 eV in HSE06 into 3.86 eV.", "The polarisations' onsets lie close together: their spread, from where one reaches 1 per μm to where all do, is 0.03 eV.", "Up to 11 eV, the mean ε₂, smoothed by 0.1 eV, has peaks of 3.4 at 4.2 eV, 3.3 at 5.7 eV and 5.1 at 8.0 eV.", "Without the coupling, by the same functional and shift, absorption would reach 1 per μm at 4.76 eV, which is 0.11 eV above its band gap of 4.65 eV; the spread between polarisations would be 0.10 eV; the index at 589 nm would be 1.96; the Abbe number would be 23.7; a film's efficiency would be 0.0%."]}, "run_times": {"this_property": ["r²SCAN single point, 2 runs (12 atoms): 6 s (3×3×3 k-mesh) and 16 s (5×5×5 k-mesh) on 4 vCPUs (Intel Xeon).", "r²SCAN single point with band energies, 3 runs (12 atoms, 3×3×3 k-mesh): from 8 s (bands at 5 k-points) to 18 s (bands at 41 k-points) on 4 vCPUs (Intel Xeon), summing to 43 s.", "HSE06 single point with band energies (12 atoms, 16 k-points, bands at 5 k-points): 21 s on 16 vCPUs (Intel Xeon).", "r²SCAN+SOC single point with band energies (12 atoms, 3×3×3 k-mesh, with a search for the band edges over many further k-points): 14 s on 16 vCPUs (Intel Xeon).", "r²SCAN+SOC single point with independent-particle optics (12 atoms, 75 k-points, 4,800-point k-mesh for the optics, 278 bands): 15 min on 16 vCPUs (Intel Xeon).", "r²SCAN single point with independent-particle optics (12 atoms, 75 k-points, 4,800-point k-mesh for the optics, 139 bands): 1.8 min on 16 vCPUs (Intel Xeon).", "r²SCAN single point with independent-particle optics (12 atoms, 36 k-points, 18-point k-mesh for the optics, 139 bands, k·p interpolation between the k-points): 33 s on 4 vCPUs (Intel Xeon).", "Together these used 4.7 vCPU-hours."]}}